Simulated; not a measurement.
{"step": "CH3CH(O)CH2N(CH2)CH2* → CH3CH(O)CH2NCH2* + CH2*", "face": "δ-Ni₂Si(100)", "about": "Part of a network of reactions for the thermal atomic layer deposition of Ni2Si on itself. The slab was cut from the crystal at rev-vdW-DF2's lattice (a = 5.016, b = 3.715, c = 7.040 Å), and is 6.9 Å thick, with its lowest 44% of atoms held and Ni outermost. In rev-vdW-DF2 it had the lowest surface energy, by only 1 to 3%, of 57 endings of 9 low-index faces that aren't polar, each in its smallest cell, at chemical potentials midway between those of the film's equilibria with its two neighbouring solids. In rev-vdW-DF2's tests of this slab with Cl, CO and an adatom, a finer k-mesh than the energies' moved an energy of adsorption by up to 0.007 eV (0.5%), a wider cell (where the site was the same) by 0.009 eV (0.7%), and more held layers by 0.07 eV (5.0%), where the percentages are of those energies' mean size. The film is taken to be this form of the crystal, though it may grow in another, or be amorphous.", "method": "Plane-wave PAW DFT in our DFT code. rev-vdW-DF2 made the structures and vibrations, from starts that learned potentials proposed, and r²SCAN+rVV10, optB88-vdW and RPBE are single points on those structures. optB88-vdW is close kin to rev-vdW-DF2, so their agreement shows little, and RPBE has no dispersion, so it binds large fragments too weakly. A star marks what is adsorbed. Each fragment is alone in its cell on a clean face, where a film that grows is crowded and rough. Energies are electronic, with no zero-point energy unless they say so. The slab is Ni48Si24, with its lowest 32 atoms held, in a cell of 1.05 nm² by 25 Å, with a dipole correction. Its k-mesh is 2×2 shifted for structures and 3×3 for energies, which are extrapolated from a Gaussian smearing of 0.2 eV. Each energy had a search for lower electronic states. rev-vdW-DF2's also tested for a magnet, and the other methods have spin only where it found one. Wavenumbers are with the slab held still, so by the reduced mass the stretch of a bond to one of its atoms is too low, by up to about half where that atom is much the lighter. Reactants and products are each at their lowest found, and apart, from runs that aren't among those timed here. Atoms count as bonded within 1.22 times the sum of their covalent radii plus 0.1 Å, and hollows of different stacking aren't told apart.", "search": "The learned potential PET-MAD began 18 scans and 40 guesses with the bonds half made, and refined the lowest, which it also tried at 24 other places. Another learned potential climbed from 32 copies of the lowest tops. DFT tried 2 of the lowest paths, and a lower one may exist. Moves between sites and conformers are taken to be faster than the step. One calculator jumped between all these structures, which is the likely cause of any warning on its trajectory's energy.", "known_errors": ["Against 15 barriers of small molecules on Ru, Rh, Ir and NiAl, derived from measurements (three are those of functionals that match molecular beams, one of them RPBE), the mean absolute error was 0.41 eV (46% of the mean size) in rev-vdW-DF2, 0.50 (55%) in r²SCAN+rVV10, 0.35 (39%) in optB88-vdW and 0.16 (18%) in RPBE. On average rev-vdW-DF2 put the 7 from the gas 0.56 eV (77%) too low, the 5 splittings on the surface 0.29 eV (31%) too low and the 3 recombinations 0.28 eV (22%) too high. In rev-vdW-DF2, 29 differences between them of over 0.2 eV (0.87 on average) were 58% off, and 86% had the right sign. So rev-vdW-DF2 missed our pass mark (0.2 eV and 25%, with differences under 50% off and 85% right in sign). RPBE met it. Trends between faces are barely tested. No measured case had a halogen, a precursor or a large ligand, or was on Mo or a silicide.", "A random 162 steps were searched again on PET-MAD alone, about three times as hard and from another seed. In rev-vdW-DF2 its top was over 0.1 eV lower (about 14% of a typical barrier) in 24, and that much higher in 11. Only 10 of the lower ones were converged saddles that lead to the products, and those were at most 0.5 eV lower.", "As a test of the program alone, VASP made r²SCAN+rVV10 single points on the same structures for 1099 steps of smaller fragments without spin. Its barriers differed from our DFT code's by a mean 0.004 eV (0.6% of their mean size), and by at most 0.03."], "outcome": "The top is a saddle that was converged on DFT's forces, with a negative curvature along its mode. DFT relaxations from its two sides gave the structures before and after it. Those could stop at 0.05 eV/Å, so either may be a shelf and no true minimum.", "top_above_the_reactants_eV": {"rev-vdW-DF2": 1.31, "r²SCAN+rVV10": 1.31, "optB88-vdW": 1.34, "RPBE": 1.37, "range": "0.06 eV, 5% of their mean size (0.03 eV without RPBE)"}, "reaction_energy_eV": {"rev-vdW-DF2": 0.23, "r²SCAN+rVV10": 0.16, "optB88-vdW": 0.17, "RPBE": 0.02, "range": "0.21 eV, 145% of their mean size (0.07 eV without RPBE)", "signs": "too near zero to tell"}, "rates": {"about": "By transition-state theory, at kT/h over the highest in free energy of the top and the two sides, with no tunnelling, diffusion or count of equivalent paths. Where two fragments meet, a constant is per site, and is to be multiplied by both coverages. The adsorbate's atoms vibrate harmonically on a rigid slab, with imaginary modes and those under 50 cm⁻¹ raised to that, which understates the entropy of what is loosely bound.", "°C": [200, 300, 400], "forward": {"rev-vdW-DF2_zero_point_change_to_the_top_eV": -0.13, "rev-vdW-DF2_prefactor_over_the_top_at_300_°C_per_s": "9.5e+12", "log10_rate_constant_per_s": {"rev-vdW-DF2": [0.4, 2.7, 4.3], "r²SCAN+rVV10": [0.4, 2.6, 4.3], "optB88-vdW": [0.0, 2.4, 4.0], "RPBE": [-0.3, 2.1, 3.8], "range": [0.7, 0.6, 0.5], "range_without_RPBE": [0.4, 0.3, 0.3]}}, "backward": {"rev-vdW-DF2_zero_point_change_to_the_top_eV": -0.05, "rev-vdW-DF2_prefactor_over_the_top_at_300_°C_per_s": "1.3e+12", "log10_rate_constant_per_s": {"rev-vdW-DF2": [1.2, 3.1, 4.5], "r²SCAN+rVV10": [0.4, 2.5, 3.9], "optB88-vdW": [0.2, 2.3, 3.8], "RPBE": [-1.8, 0.6, 2.3], "range": [3.0, 2.5, 2.2], "range_without_RPBE": [1.0, 0.8, 0.7]}}}, "in_rev-vdW-DF2": {"apart": {"CH3CH(O)CH2N(CH2)CH2*": "C to 1 Ni (×2); O to 1 Ni and 1 Si", "CH2*": "C to 1 Ni and 1 Si", "CH3CH(O)CH2NCH2*": "N to 1 Ni; O to 1 Ni and 1 Si"}, "along_the_path": {"before": {"eV_against_the_top_on_the_structures_mesh": -1.2, "parting_N4–C5_Å": 1.4, "bonded": "C to 1 Ni (×2); N to 1 Ni; O to 1 Ni and 1 Si"}, "top": {"eV_against_the_top_on_the_structures_mesh": 0.0, "parting_N4–C5_Å": 2.06, "bonded": "C to 1 Ni; N to 1 Ni; C to 2 Ni; O to 1 Ni and 1 Si"}, "after": {"eV_against_the_top_on_the_structures_mesh": -0.53, "parting_N4–C5_Å": 2.82, "bonded": "C to 1 Ni; H to 1 Ni; N to 1 Ni; C to 2 Ni; O to 1 Ni and 1 Si"}}, "at_the_top": {"bonds_to_the_slab_Å": {"C1–Ni(s)": [2.01], "N4–Ni(s)": [1.91], "C5–Ni(s)": [1.95, 2.01], "O17–Si(s)": [1.72], "O17–Ni(s)": [2.16]}, "own_bonds_Å": {"C1–N4": 1.4, "N4–C8": 1.46, "C8–C11": 1.55, "C11–C13": 1.52, "C11–O17": 1.44}, "bader_charge_e": -1.18, "bader_charges_e": {"C1": 0.23, "N4": -0.93, "C5": -0.23, "C8": 0.34, "C11": 0.47, "C13": 0.03, "O17": -1.3}, "work_function_eV": {"clean": 4.95, "with_it": 3.98}, "d_band_centre_of_the_bonded_atoms_when_clean_eV": -1.48, "largest_move_of_a_slab_atom_Å": 0.46, "wavenumbers_cm-1": "397i 56 113 148 170 185 222 240 258 297 342 371 387 436 493 504 576 606 646 803 812 841 894 907 942 961 1049 1068 1099 1128 1189 1251 1275 1307 1318 1329 1357 1396 1415 1430 1441 2846 2875 2900 2940 2965 2976 2981 3008 3019 3053", "structure_Å": "C1 0.00 0.00 1.76; H2 0.96 0.54 1.89; H3 -0.11 -0.82 2.49; N4 -1.12 0.85 1.72; C5 -0.53 2.81 1.45; H6 0.41 2.57 1.95; H7 -1.24 3.30 2.14; C8 -2.25 0.47 2.54; H9 -1.90 0.19 3.56; H10 -2.94 1.32 2.63; C11 -3.05 -0.74 1.99; H12 -2.35 -1.53 1.66; C13 -4.02 -1.29 3.01; H14 -4.62 -2.10 2.55; H15 -3.48 -1.71 3.88; H16 -4.71 -0.51 3.36; O17 -3.82 -0.31 0.85; Ni(s) 0.82 -0.63 0.03; Ni(s) -1.48 1.78 0.09; Ni(s) 0.02 3.64 -0.29; Si(s) -3.19 0.28 -0.64; Ni(s) -4.89 -1.48 -0.62"}}, "run_times": ["a search for a fragment's poses with the learned potential PET-MAD (89 atoms): 1,000 s on 16 vCPUs (Intel Xeon).", "a search for a step's saddles with the learned potential PET-MAD (89 atoms): 1,150 s on 16 vCPUs (AMD EPYC).", "rev-vdW-DF2 search for a saddle and its ends in our DFT code, with the learned potential PET-MAD choosing the steps (89 atoms): 559 s on 16 vCPUs (AMD EPYC).", "rev-vdW-DF2 relaxation of a slab in our DFT code (72 atoms): 23 s on 16 vCPUs (AMD EPYC).", "rev-vdW-DF2 single point on a slab in our DFT code, with a search for lower electronic states, 3 runs (72 to 89 atoms): 17 to 353 s each on 16 vCPUs (AMD EPYC, Intel Xeon).", "r²SCAN+rVV10 single point on a slab in our DFT code, with a search for lower electronic states, 2 runs (72 to 89 atoms): 100 to 160 s each on 16 vCPUs (AMD EPYC).", "optB88-vdW single point on a slab in our DFT code, with a search for lower electronic states, 2 runs (72 to 89 atoms): 37 to 60 s each on 16 vCPUs (AMD EPYC, Intel Xeon).", "RPBE single point on a slab in our DFT code, with a search for lower electronic states, 2 runs (72 to 89 atoms): 30 to 93 s each on 16 vCPUs (AMD EPYC, Intel Xeon).", "searches for saddles and their ends with a learned potential, and not DFT (89 atoms): 17 s on one shared H100.", "rev-vdW-DF2 force constants of an adsorbate by finite differences in our DFT code, 3 runs (89 atoms): 636 to 1,078 s each on 16 vCPUs (AMD EPYC, Intel Xeon)."]}